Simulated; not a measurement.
{"formula": "Pd4Au5Zn2", "space_group": "P2/m", "property": "Mössbauer parameters", "of": {"nucleus": "197Au"}, "method": {"name": "r²SCAN", "program": "dft", "known_error": "Those of linear gold(I) were 11 to 38% too small, and those of square-planar gold(III) up to 1.9 mm/s off, most of all where the measured one is near zero."}, "notes": ["Spin–orbit coupling is left out, which can move the gradients at and beside Au. In our tests it moved some heavy elements' by next to nothing, and Bi's in Bi₂Se₃ by over half."], "caution": "Some of these results are doubtful; see the notes after them.", "structure": {"cell": {"a": 7.018, "b": 2.86, "c": 8.816, "beta": 94.4}, "sites": [["Pd", "2m", 0.2663, 0, 0.5649], ["Pd", "2m", 0.3149, 0, 0.1271], ["Au", "1b", 0, 0.5, 0], ["Au", "2n", 0.0471, 0.5, 0.3229], ["Au", "2n", 0.3319, 0.5, 0.8482], ["Zn", "2n", 0.4234, 0.5, 0.3609]], "relaxed_in": "r²SCAN", "starting_structure": "a calculated one from the Alexandria database"}, "values": {"sites": {"Au1": {"isomer_shift_mm_per_s": null, "quadrupole_splitting_mm_per_s": -1.06, "Vzz_1e21_V_per_m2": -9.97, "asymmetry": 0.01, "Vzz_axis": "at 58° to its shortest bond (to Au)"}, "Au2": {"isomer_shift_mm_per_s": null, "quadrupole_splitting_mm_per_s": -0.22, "Vzz_1e21_V_per_m2": -2.1, "asymmetry": 0.08, "Vzz_axis": "at 54° to its shortest bond (to Zn)"}, "Au3": {"isomer_shift_mm_per_s": null, "quadrupole_splitting_mm_per_s": -0.39, "Vzz_1e21_V_per_m2": -3.39, "asymmetry": 0.76, "Vzz_axis": "at 20° to its shortest bond (to Zn)"}}}, "ground_state": {"method": "r²SCAN", "program": "dft", "energy_above_hull_meV_per_atom": 57, "magnetic_order": "none"}, "notes_on_the_results": {"notes": ["The parameters are for atoms at rest. Velocities are for the γ ray of 77.3 keV. The splitting has the sign of eQVzz, for the ground level's tabulated quadrupole moment Q of +547 mb (Stone, IAEA, INDC(NDS)-0833, 2021). A site's number counts its element's sites in the structure's order.", "At Au1 the isomer shift comes out as +0.82 mm/s.", "At Au2 the isomer shift comes out as +0.08 mm/s.", "At Au2, a coarser mesh of k-points changes the quadrupole splitting by 0.02 mm/s.", "At Au3 the isomer shift comes out as +0.54 mm/s.", "At Au3, a coarser mesh of k-points changes the quadrupole splitting by 0.02 mm/s.", "By Löwdin's projections in the DFT code, Au1's d orbitals hold 9.75 electrons, and dxy + dx²−y² − (dxz + dyz)/2 − dz² is +0.01, with z along the axis of Vzz; Au2's d orbitals hold 9.77 electrons, and dxy + dx²−y² − (dxz + dyz)/2 − dz² is 0.00, with z along the axis of Vzz; Au3's d orbitals hold 9.77 electrons, and dxy + dx²−y² − (dxz + dyz)/2 − dz² is +0.02, with z along the axis of Vzz. These counts move charge from anions to cations, so they compare only between sites with like neighbours, and to about 0.03 electron. A positive imbalance makes Vzz more positive, but uneven p orbitals, which aren't counted, often outweigh it.", "The isomer shift is against a source in Pt, from the density at the nucleus by a straight line that is fitted to the measured shifts of 12 sites. It misses those by nearly a fifth of their range, so the shift isn't given as a value."]}, "run_times": {"this_property": ["r²SCAN single point with electric field gradients (11 atoms, 990 k-points): 38 s on 16 vCPUs (Intel Xeon).", "r²SCAN single point with electric field gradients on a coarser k-mesh as a check (11 atoms, 504 k-points): 72 s on 4 vCPUs (Intel Xeon).", "r²SCAN single point (11 atoms, 504 k-points): 33 s on 16 vCPUs (Intel Xeon).", "Together these used 24 vCPU-minutes."]}}